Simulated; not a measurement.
{"formula": "LaSnTe", "space_group": "P4/nmm", "property": "electric field gradients and quadrupole couplings", "method": {"name": "r²SCAN+rVV10", "program": "dft", "known_error": "In our tests on 74 crystals, 83 quadrupole couplings of various elements lay typically 10% from the measured ones, and within 25% four times in five, though small ones can be far off."}, "notes": ["The gradients are for atoms at rest. Vzz is the tensor's principal value of largest size. A coupling is the size of eQVzz/h, for the isotope's tabulated quadrupole moment Q (Stone, IAEA, INDC(NDS)-0833, 2021).", "Spin–orbit coupling is left out, which can move the gradients at and beside Sn and Te. In our tests it moved some heavy elements' by next to nothing, and Bi's in Bi₂Se₃ by over half."], "caution": "Some of these results are doubtful; see the notes after them.", "structure": {"origin_choice": 2, "cell": {"a": 4.37, "c": 9.866}, "sites": [["La", "2c", 0.25, 0.25, 0.2841], ["Sn", "2a", 0.75, 0.25, 0], ["Te", "2c", 0.25, 0.25, 0.6266]], "relaxed_in": "r²SCAN+rVV10", "starting_structure": "a calculated one from the Alexandria database"}, "values": {"sites": {"La": {"Vzz_1e21_V_per_m2": 3.56, "asymmetry": 0.0, "Vzz_axis": "along c (towards a neighbouring Te)", "isotope": "139La", "quadrupole_coupling_size_MHz": 17.7, "highest_NQR_line_MHz": 3.8}, "Sn": {"Vzz_1e21_V_per_m2": -24.5, "asymmetry": 0.0}, "Te": {"Vzz_1e21_V_per_m2": null}}}, "ground_state": {"method": "r²SCAN+rVV10", "program": "dft", "energy_above_hull_meV_per_atom": 49, "magnetic_order": "none"}, "notes_on_the_results": {"notes": ["In 10²¹ V/m², Vzz comes out as −0.06 (asymmetry 0.00) at Te. That isn't given as a value, since it changes much with the k-points.", "At Sn, a coarser mesh of k-points may change the gradient by up to a quarter, or by 0.04 × 10²¹ V/m² where it is small."]}, "run_times": {"this_property": ["r²SCAN+rVV10 single point with electric field gradients (6 atoms, 2,028 k-points): 13 s on 16 vCPUs (AMD EPYC).", "r²SCAN+rVV10 single point with electric field gradients (6 atoms, 968 k-points): 23 s on 4 vCPUs (AMD EPYC).", "Together these used 5.0 vCPU-minutes."]}}